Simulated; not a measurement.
{"film": "amorphous In–Zn oxide (In:Zn = 1:5)", "defect": "an added H₂ molecule", "series": "H₂ molecules in amorphous In–Zn oxide (In:Zn = 1:5), from site to site", "method": "Plane-wave PAW DFT in our DFT code, at the one k-point (¼, ¼, ¼) and at the film's own fixed lattice. r²SCAN found the structures, with the middle of a smooth cutoff at 330 eV in the searches and then at 540 eV. HSE06, DD-PBE0 and HISS are single points at those structures, at 510 eV. DD-PBE0 has 1/ε∞ = 0.253 of exact exchange, by the film's calculated ε∞, and HISS is a double range-separated hybrid. An even number of electrons was relaxed without spin, and then tested for a lower magnetic state in r²SCAN, but in the hybrids only at saddles with a narrow gap. \"HSE06, relaxed\" is no single point, but has each structure converged again in HSE06. At each charge DFT relaxed starting structures about the site, and for a full shell that stayed there a learned potential proposed more. The lowest form at the site was taken, which needn't be the lowest in the cell. Where hops were searched, it then settled, step by step, into any lower minimum that it reaches with its electrons kept, either over less than 0.2 eV or, if that minimum is no hop away, by a way no higher than its lowest hop. Values are for the settled form unless they say otherwise. Only intact H₂ was searched, and a split pair may lie lower. Its turning is treated as a harmonic vibration, which is crude in a wide void. A formation energy has the Fermi level at the conduction edge, counts O from ½O₂ and H from ½H₂ at rest, and has Kumagai and Oba's correction for a charge's images. A level (q/q′) is the Fermi level at which those charges tie. Levels are counted from the same method's conduction edge in the perfect cell, with its atoms at rest, so a negative one is in the gap and a positive one in the band. That edge is at Γ, from a 2×2×2 mesh. Electrons that spread over more than a quarter of the atoms are the band's, and give no value. Atoms' shares and charges, lengths and harmonic wavenumbers are r²SCAN's. A free energy adds the ideal gas and three modes for each atom that comes or goes, and no other change in the film's vibrations or edges. To see whether the glass itself had relaxed, each full shell's form was undone, with any missing O put back in the best of up to 25 holes. A form one hop away wasn't, and may include such a gain. It's the end of one of the lowest few hops, and others may end lower. In, Ga and Zn count as bonded to O within 2.65, 2.35 and 2.5 Å, and to H within 2.45, 2.2 and 2.25. A bond to O is broken or made if it passes that by 0.15 Å on both sides. Coordinates are in Å from the O, the vacant site, the H or the middle of two H.", "film's_making": "The film is modelled by 6 cubic, periodic and stoichiometric cells of 150 atoms, with no surface and no hydrogen of their own. A learned potential cooled each from a melt, at 30 K/ps from 1,900 to 700 K, at no pressure. Most compositions were cooled more slowly, but those like this one then tend to crystallise. 2 more of this film's cells were dropped for beginning to crystallise. r²SCAN relaxed the cells to zero pressure, though a cube keeps a shear stress of about 1 GPa, and aged them: it put a vacancy (neutral, and +2) or a proton at each O, or a hydride beside each metal atom, relaxed, undid that and relaxed again, and kept any form that was over 0.04 eV lower with no O–O or metal–metal bond. A wider search can still find lower ones. A sputtered or ALD film isn't made so, and its structure may differ.", "known_errors": "At 34 sites r²SCAN's search was repeated with twice the effort and another seed. Of their 60 forms, 49 kept their energy within 0.05 eV. Seven came out lower, by up to 0.4 eV (about 30% of r²SCAN's gap), and four higher, by up to 0.75. Forms in five compositions were relaxed again in cells eight times as large, in r²SCAN at the lower cutoff and with no new search. Some bare vacancies then gave their electrons to the band, and fell by 0.4 to 1.5 eV (30% of r²SCAN's gap or more), so the small cell can hold forms that a film wouldn't. They were all three neutral ones whose filled level lay within 0.3 eV of the conduction edge, three of 13 from there to 0.7, and seven of nine at +1 within 0.6, but none of 13 deeper forms. With electrons kept at the defect, 39 levels moved by 0.05 eV (root mean square; 4% of that gap), and 81 formation energies by 0.06, but 20 others, in which more than five atoms move over 0.5 Å, by 0.18 (15%). At the same structures, 16 r²SCAN levels differed in VASP by 0.04 eV, and 40 formation energies by 0.07 (root mean squares; 3 and 5% of the gap). From each method's conduction edge, 29 levels lay on average 0.57 eV higher in r²SCAN than in the RPA with G₀W₀'s edge, and 0.40 higher in HSE06 (19 and 14% of G₀W₀'s gap). DD-PBE0's and HISS's differed from the RPA's by 2 and 5% of it (root mean squares), though their gaps are 17% wider.", "lab_check": "We found no measured energy of H₂ in such a film, so that is unchecked. In crystalline ZnO, r²SCAN's harmonic H–H stretch was 1.4% under the one that measured lines imply.", "cell": {"atoms": "In12 Zn60 O78", "side_Å": 12.18, "film's_density_g/cm³": 5.92}, "site": "cell 5, site 116, an O that was chosen beside its cell's widest void", "cell's_gap_eV": {"r²SCAN": 1.04, "HSE06": 2.18, "DD-PBE0": 2.9, "HISS": 3.08, "HSE06, relaxed": 2.22}, "charges": [{"charge": "0", "starting_structures": "33, of which 10 went to another place or bonding", "hydrogen_is": "H₂", "hydrogen": [{"nearest_O_Å": 2.216, "other_H_Å": 0.749, "Bader_charge_e": 0.03}, {"nearest_O_Å": 2.42, "its_metals": "Zn at 2.16 Å (4 O)", "other_H_Å": 0.749, "Bader_charge_e": -0.05}], "from_the_chosen_site_Å": 2.4, "film's_change": {"furthest_move": "Zn by 0.09 Å"}, "atoms_within_3.5_Å_xyz": "H -0.28 -0.19 0.16; H 0.28 0.19 -0.16; Zn 0.09 2.33 -0.29; Zn 1.14 -2.03 0.61; O -0.71 -2.36 -0.02; Zn 1.79 0.68 1.89; O 0.50 1.64 -2.08; O 2.00 1.86 0.38; Zn 1.38 -0.24 -2.40; Zn -2.74 0.45 -0.06; O -1.81 2.13 0.16; O 1.92 -1.72 -1.21; O 1.07 -1.09 2.40; Zn -1.21 -1.91 -1.91; O -2.32 -0.26 1.87; O 0.13 1.53 2.72; O -2.66 -0.60 -1.62; Zn -0.53 -0.29 3.18; Zn -2.04 -2.25 1.40; O -0.30 -0.79 -3.24", "H's_wavenumbers_cm⁻¹": [4251, 674, 482, 381, 293, 182], "formation_energy_eV": {"r²SCAN": 0.34, "HSE06": 0.47, "DD-PBE0": 0.46, "HISS": 0.4, "HSE06, relaxed": 0.47}, "to_add_for_a_free_energy_eV": {"for its H, against 0.05 bar of H₂": {"100 °C": 0.58, "250 °C": 0.78, "400 °C": 0.97}}}], "note_on_the_runs": "A run of rough relaxations has up to four, with the time of all and the steps of the longest.", "run_times": ["rough r²SCAN relaxations of a search, in our DFT code, 11 runs (150 to 152 atoms): 25 to 258 s each on 8 vCPUs (AMD EPYC).", "relaxations with a learned potential, and not DFT (152 atoms): 6 s on one shared H100.", "r²SCAN relaxation and single point, in our DFT code, 2 runs (150 to 152 atoms): 143 to 320 s each on 8 vCPUs (AMD EPYC, Intel Xeon).", "single points in HSE06, DD-PBE0, HISS, with the search for lower states, in our DFT code (152 atoms): 38 s on one H100.", "HSE06 relaxation and single point, in our DFT code (152 atoms): 19 s on one H100.", "r²SCAN force constants by finite differences, in our DFT code (152 atoms): 228 s on 8 vCPUs (AMD EPYC).", "the molecule H₂ in each method, in our DFT code (2 atoms): 64 s on one H200.", "single points in HSE06, DD-PBE0, HISS, with the search for lower states, in our DFT code (150 atoms): 31 s on one H200.", "HSE06 relaxation and single point, in our DFT code (150 atoms): 16 s on one H200.", "single points in r²SCAN, HSE06, DD-PBE0, HISS, with the search for lower states, in our DFT code (150 atoms): 86 s on one H200.", "single points in HSE06, with the search for lower states, in our DFT code (150 atoms): 28 s on one H200."]}